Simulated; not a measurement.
{"formula": "AgZn(SO4)2", "space_group": "C2/m", "property": "a calculation that gave no result", "of": {"calculation": "magnetocrystalline anisotropy", "settings": {"functional": "r2SCAN", "self-consistent": false}}, "method": {"name": "magnetocrystalline anisotropy, for the crystal as relaxed in r²SCAN", "program": "dft"}, "notes": ["The remaining notes are on the crystal's structure and ground state.", "r²SCAN can choose the wrong magnetic order, or give one to a crystal that really has none."], "caution": "The crystal's structure or ground state is in some doubt; see the notes after the results.", "structure": {"cell": {"a": 8.066, "b": 5.295, "c": 6.884, "beta": 92.79}, "sites": [["Ag", "2a", 0, 0, 0], ["Zn", "2c", 0, 0, 0.5], ["S", "4i", 0.3478, 0, 0.2678], ["O", "4i", 0.2392, 0, 0.4307], ["O", "4i", 0.2575, 0, 0.075], ["O", "8j", 0.0443, 0.2711, 0.7226]], "relaxed_in": "r²SCAN", "starting_structure": "a calculated one, made by putting other elements into a structure from the Materials Project or the Crystallography Open Database and relaxing it with the learned potential PET-OMat"}, "ground_state": {"method": "r²SCAN", "program": "dft", "energy_above_hull_meV_per_atom": 7, "magnetic_order": "antiferromagnetic"}, "notes_on_the_results": {"notes": ["The anisotropy is not settled, since second variation couldn't be solved, and self-consistent runs alone aren't made for an order of so low a symmetry. The finest k-mesh has 64 points, with a smearing of 0.05 eV.", "The remaining notes are on the crystal's structure and ground state.", "Without a U, the gap in r²SCAN of a compound with moments on an open d shell can be several times too narrow."]}, "run_times": {"this_calculation": ["r²SCAN single point with force-theorem magnetic anisotropy, stopped by an error (24 atoms, 64 k-points, spin-polarised): 60 s on 16 vCPUs (AMD EPYC).", "r²SCAN single point (24 atoms, 64 k-points, spin-polarised): 27 s on 16 vCPUs (AMD EPYC).", "pymatgen, Ewald sums of magnetic dipoles: 1 s on 4 vCPUs (Intel Xeon).", "Together these used 23 vCPU-minutes."]}}